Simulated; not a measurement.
{"material": "amorphous SiO₂/largely crystalline HfO₂ with an oxide layer of 50% Li and 50% Sr", "family": "dipole layers between amorphous silica and largely crystalline hafnia", "design": {"dopant": "Sr", "codopant": "Li", "share": 50}, "added_cations_1e14_per_cm2": {"Li": 3.63, "Sr": 3.63}, "method": "Learned potentials made this structure. NEP89 quenched the two films, and PET-MAD relaxed them, and then, with every mass set to 25 u, melted the middle of the stack at 5000 K, held it at 3200 K for 4.5 ps, cooled it to 1400 K in 9 ps and then to 100 K, and relaxed it. r²SCAN at 500 eV (PAW, Γ point, dipole correction) then relaxed it for up to 12 steps, towards 0.12 eV/Å. Atoms tagged 0 stayed where the potentials put them, and those tagged 2 moved as one body. The undoped stacks' and crystalline oxides' values were calculated beforehand in the DFT code, with the same PAW files. A threshold shift is the vacuum step of a blank, which is the same stack with a layer of HfO₂, less this stack's.", "check_against_measurements": "This method missed its check: for six elements, differences between mean shifts were 0.32 V off, where 0.25 was allowed and predicting no change gives 0.44. That supports a large change's direction, and not its size. The other quantities are unchecked. No measured shift was compared for Li. Measured with Sr alone, in other stacks: the most negative of five caps of unknown dose (Kirsch et al., Applied Physics Letters, 2008), whose shifts were 0.25 to 0.6 V in size (Sivasubramani et al., VLSI Symposium 2007).", "limits": "There is no silicon channel, gate metal or fixed charge, and the layer was put at the interface by hand. The potentials have no explicit long-range electrostatics. PET-MAD's energies favour large dipoles more than r²SCAN's do, so it probably exaggerates differences between layers. The slab's free faces can set its gap. The melt's height is fixed by an assumed volume for each oxide, which the added thickness mostly repeats.", "note": "This is one small glass. Its step scatters from glass to glass by 0.6 to 1.2 V, depending on the layer, so only the mean of many is a prediction. A state's shares are as the DFT code divides it among the atoms, and another division would give other shares.", "zero_of_the_shifts": "The blank only adds HfO₂ to HfO₂, which should shift nothing, yet its vacuum step lies 0.26 ± 0.05 V from that of the stack with no layer, for an unknown cause. So the zero of these shifts is unsure by about that much, and those from the blank were mostly more negative than the measured ones.", "threshold_shift_of_all_cells_V": {"mean": -0.884, "standard_error": 0.082, "cells": 128, "mean_from_the_stack_with_no_layer": -0.619}, "r2SCAN": {"vacuum_step_hafnia_less_silica_eV": 1.929, "slab_gap_eV": 2.065, "highest_filled_state_shares": {"O": 0.95, "Si": 0.0, "Hf": 0.05, "Li": 0.0, "Sr": 0.0}, "lowest_empty_state_shares": {"O": 0.7, "Si": 0.25, "Hf": 0.0, "Li": 0.01, "Sr": 0.04}, "threshold_shift_V": -3.753, "largest_force_left_eV_per_angstrom": 0.063, "dopants": {"Li": {"effective_coordination_number": 3.36, "oxygen_bond_angstrom": 2.019, "share_of_its_oxygens_on_Si": 0.46, "share_of_its_oxygens_on_Hf": 0.54}, "Sr": {"effective_coordination_number": 4.45, "oxygen_bond_angstrom": 2.459, "share_of_its_oxygens_on_Si": 0.47, "share_of_its_oxygens_on_Hf": 0.53}}, "Si_O_Si_bridges": 45, "oxygens_on_one_Si": 6, "O_O_bonds": 0}, "structure_from_the_learned_potentials": {"cell_angstrom": [10.5, 10.5, 28.0], "elements": "O Si O O O O O O Si Si O O O Si O O O Si O O Si O O O Si Si O Si Si Si Si O O O O O O Si Si O Si O Si O O O O O Si Si O O O Si O O O Si O O Si O Si O O Si Si O O O O O Hf O O O Hf O O O O O O O O O Hf O Hf O O O O O O O Hf O O O O O Hf O Hf O O O Hf O Hf Hf Hf O O O Hf O Hf Hf O O O Hf Hf O Hf O Hf O O Hf O O O Hf O Hf Hf Hf O Hf O O Li Sr O O Sr O Sr Sr Li Li O O O Li", "tags": "11000011000111110101000110110001100010001001010111000100100101010110100021211122221122221212212211122111121222221212111121122122212211111212211111111111111111", "positions_angstrom": [[9.638, 0.027, 12.024], [0.639, 1.397, 9.17], [7.84, 9.416, 5.62], [8.157, 5.403, 7.409], [1.144, 0.239, 5.867], [3.814, 4.537, 5.607], [6.837, 8.612, 10.157], [6.953, 0.775, 9.548], [5.002, 1.686, 6.142], [2.759, 5.348, 6.57], [5.724, 2.92, 5.396], [6.499, 2.051, 12.896], [4.678, 10.039, 10.17], [4.259, 9.247, 11.629], [0.562, 2.934, 9.627], [5.695, 9.133, 12.474], [7.448, 3.324, 8.918], [10.466, 3.858, 10.809], [1.737, 1.59, 7.989], [3.593, 1.806, 14.133], [8.158, 5.497, 5.782], [0.932, 2.723, 5.669], [3.029, 6.828, 5.988], [9.351, 4.735, 9.896], [9.764, 8.906, 11.814], [9.995, 9.21, 8.672], [9.893, 8.586, 10.15], [0.276, 1.162, 12.002], [6.322, 9.556, 6.186], [4.019, 7.942, 6.604], [8.679, 4.283, 8.46], [5.242, 5.644, 9.96], [0.934, 4.808, 11.603], [1.177, 5.092, 6.469], [6.14, 9.698, 7.804], [0.122, 8.522, 5.624], [1.232, 1.101, 13.298], [4.744, 5.787, 8.466], [5.435, 4.437, 5.851], [9.903, 0.354, 8.722], [5.81, 5.359, 11.439], [5.652, 0.36, 5.526], [0.051, 3.935, 6.247], [7.01, 4.243, 11.474], [9.838, 3.474, 7.641], [5.314, 2.545, 10.346], [8.956, 8.503, 7.66], [1.223, 0.818, 10.627], [2.743, 0.514, 13.783], [6.302, 2.183, 9.05], [4.578, 7.365, 8.041], [5.369, 8.294, 5.772], [9.338, 4.465, 5.293], [6.832, 8.221, 11.745], [8.583, 6.984, 5.382], [2.973, 9.179, 6.514], [3.357, 10.397, 12.34], [1.333, 9.26, 6.471], [5.412, 1.902, 7.688], [4.8, 4.315, 12.273], [9.041, 8.372, 6.038], [8.303, 8.373, 12.324], [1.845, 1.586, 6.369], [6.352, 6.7, 12.107], [5.596, 4.886, 7.413], [5.902, 3.015, 11.846], [6.138, 9.874, 9.4], [3.397, 1.702, 5.96], [0.49, 8.191, 12.444], [3.217, 5.222, 8.153], [0.969, 8.95, 8.027], [6.674, 5.241, 5.152], [6.45, 7.819, 22.421], [4.102, 2.363, 19.151], [10.406, 6.08, 22.795], [1.309, 9.652, 18.659], [8.006, 9.775, 17.414], [6.498, 9.423, 18.708], [2.348, 9.577, 22.842], [5.153, 9.568, 22.791], [2.667, 4.321, 21.018], [10.447, 4.332, 20.831], [4.098, 0.694, 17.097], [4.105, 5.812, 15.776], [2.349, 6.071, 22.836], [7.923, 0.822, 21.03], [6.449, 0.82, 22.418], [7.595, 9.573, 22.848], [0.271, 4.358, 18.698], [10.454, 0.824, 20.834], [6.406, 6.872, 17.565], [10.399, 2.584, 22.785], [2.672, 0.822, 21.027], [1.91, 4.373, 17.159], [5.204, 7.814, 20.833], [7.925, 7.826, 21.037], [2.621, 9.68, 17.016], [6.968, 1.234, 17.8], [2.61, 9.912, 14.944], [5.196, 4.318, 20.825], [2.343, 2.576, 22.837], [1.217, 6.169, 18.849], [5.288, 0.696, 18.74], [9.328, 9.608, 19.226], [2.859, 2.508, 17.601], [10.455, 7.838, 20.842], [4.059, 8.192, 17.026], [7.919, 4.328, 21.025], [3.787, 6.071, 21.308], [7.59, 2.573, 22.836], [9.037, 6.076, 21.321], [1.199, 4.325, 22.415], [2.752, 6.289, 17.358], [5.202, 0.815, 20.83], [1.527, 1.078, 16.965], [5.152, 6.064, 22.787], [5.152, 7.889, 18.736], [7.188, 9.729, 15.653], [0.126, 7.932, 18.652], [8.231, 6.014, 17.371], [5.148, 2.572, 22.784], [9.106, 7.914, 17.222], [3.915, 6.254, 18.999], [1.205, 7.826, 22.425], [1.2, 0.825, 22.419], [6.655, 2.987, 15.627], [3.788, 9.572, 21.313], [7.595, 6.069, 22.846], [9.032, 2.577, 21.311], [7.087, 4.294, 17.867], [10.405, 9.584, 22.806], [3.783, 2.572, 21.307], [1.346, 2.625, 19.022], [4.172, 3.307, 16.334], [3.969, 9.597, 19.202], [8.267, 2.637, 17.063], [9.561, 4.437, 17.038], [6.445, 4.321, 22.413], [0.188, 0.888, 18.743], [9.041, 9.577, 21.325], [2.673, 7.824, 21.03], [5.759, 4.574, 16.426], [9.308, 2.612, 19.045], [9.212, 6.076, 19.165], [4.972, 1.777, 15.549], [5.766, 7.813, 15.227], [9.992, 2.618, 11.864], [9.43, 0.709, 17.181], [1.556, 6.957, 10.802], [9.072, 2.24, 15.24], [3.021, 4.085, 14.311], [8.21, 3.877, 13.898], [0.02, 1.181, 15.661], [7.497, 0.915, 14.599], [1.502, 7.835, 16.969], [3.636, 7.84, 11.366], [7.236, 5.668, 15.422], [3.385, 1.037, 10.672]]}, "structure_after_r2SCAN": {"cell_angstrom": [10.5, 10.5, 28.0], "elements": "O Si O O O O O O Si Si O O O Si O O O Si O O Si O O O Si Si O Si Si Si Si O O O O O O Si Si O Si O Si O O O O O Si Si O O O Si O O O Si O O Si O Si O O Si Si O O O O O Hf O O O Hf O O O O O O O O O Hf O Hf O O O O O O O Hf O O O O O Hf O Hf O O O Hf O Hf Hf Hf O O O Hf O Hf Hf O O O Hf Hf O Hf O Hf O O Hf O O O Hf O Hf Hf Hf O Hf O O Li Sr O O Sr O Sr Sr Li Li O O O Li", "tags": "11000011000111110101000110110001100010001001010111000100100101010110100021211122221122221212212211122111121222221212111121122122212211111212211111111111111111", "positions_angstrom": [[9.537, -0.023, 11.988], [0.639, 1.418, 9.18], [7.84, 9.416, 5.62], [8.157, 5.403, 7.409], [1.144, 0.239, 5.867], [3.814, 4.537, 5.607], [6.813, 8.628, 10.078], [6.966, 0.807, 9.538], [5.002, 1.686, 6.142], [2.759, 5.348, 6.57], [5.724, 2.92, 5.396], [6.12, 1.852, 12.817], [4.65, 10.122, 10.022], [4.137, 9.379, 11.464], [0.657, 2.988, 9.604], [5.572, 9.178, 12.304], [7.448, 3.324, 8.918], [10.437, 3.828, 10.788], [1.737, 1.59, 7.989], [3.35, 2.303, 13.548], [8.158, 5.497, 5.782], [0.932, 2.723, 5.669], [3.029, 6.828, 5.988], [9.356, 4.749, 9.869], [9.668, 8.865, 11.826], [9.995, 9.21, 8.672], [9.877, 8.572, 10.14], [0.153, 1.133, 11.948], [6.322, 9.556, 6.186], [4.019, 7.942, 6.604], [8.679, 4.283, 8.46], [5.312, 5.631, 9.914], [0.78, 4.819, 11.679], [1.177, 5.092, 6.469], [6.14, 9.698, 7.804], [0.122, 8.522, 5.624], [1.086, 1.076, 13.241], [4.744, 5.787, 8.466], [5.435, 4.437, 5.851], [9.903, 0.354, 8.722], [5.806, 5.351, 11.422], [5.652, 0.36, 5.526], [0.051, 3.935, 6.247], [6.979, 4.207, 11.549], [9.838, 3.474, 7.641], [5.276, 2.604, 10.304], [8.956, 8.503, 7.66], [1.112, 0.787, 10.609], [2.743, 0.841, 13.507], [6.288, 2.206, 9.062], [4.578, 7.365, 8.041], [5.369, 8.294, 5.772], [9.338, 4.465, 5.293], [6.733, 8.245, 11.657], [8.583, 6.984, 5.382], [2.973, 9.179, 6.514], [3.317, 10.623, 12.082], [1.333, 9.26, 6.471], [5.412, 1.902, 7.688], [4.718, 4.378, 12.177], [9.041, 8.372, 6.038], [8.192, 8.342, 12.267], [1.845, 1.586, 6.369], [6.267, 6.736, 12.023], [5.596, 4.886, 7.413], [5.789, 3.033, 11.895], [6.135, 9.92, 9.378], [3.397, 1.702, 5.96], [0.322, 8.045, 12.473], [3.217, 5.222, 8.153], [0.969, 8.95, 8.027], [6.674, 5.241, 5.152], [6.547, 8.433, 21.874], [4.234, 2.985, 18.598], [10.504, 6.694, 22.247], [1.397, 10.233, 18.261], [8.136, 10.361, 16.874], [6.585, 10.044, 18.127], [2.445, 10.191, 22.294], [5.25, 10.182, 22.244], [2.764, 4.935, 20.47], [10.544, 4.946, 20.284], [4.25, 1.287, 16.579], [4.201, 6.364, 15.251], [2.446, 6.685, 22.288], [8.02, 1.436, 20.483], [6.546, 1.434, 21.87], [7.692, 10.187, 22.3], [0.373, 4.94, 18.14], [10.551, 1.437, 20.287], [6.524, 7.457, 17.11], [10.496, 3.198, 22.238], [2.77, 1.436, 20.479], [2.046, 4.936, 16.562], [5.301, 8.427, 20.285], [8.023, 8.44, 20.489], [2.796, 10.235, 16.746], [7.077, 1.861, 17.183], [2.961, 10.269, 14.644], [5.293, 4.932, 20.278], [2.44, 3.19, 22.289], [1.33, 6.725, 18.307], [5.443, 1.326, 18.197], [9.411, 10.216, 18.67], [3.004, 3.066, 17.067], [10.552, 8.452, 20.294], [4.152, 8.68, 16.583], [8.017, 4.942, 20.477], [3.884, 6.684, 20.761], [7.687, 3.187, 22.289], [9.134, 6.69, 20.773], [1.296, 4.939, 21.867], [2.879, 6.884, 16.873], [5.299, 1.429, 20.282], [1.673, 1.59, 16.475], [5.249, 6.678, 22.239], [5.286, 8.469, 18.249], [7.341, 10.289, 15.11], [0.218, 8.503, 18.135], [8.317, 6.631, 16.841], [5.245, 3.185, 22.236], [9.22, 8.507, 16.682], [4.03, 6.835, 18.5], [1.302, 8.44, 21.877], [1.297, 1.439, 21.872], [6.868, 3.678, 14.878], [3.886, 10.186, 20.766], [7.692, 6.683, 22.298], [9.13, 3.191, 20.764], [7.182, 4.851, 17.243], [10.502, 10.198, 22.258], [3.88, 3.186, 20.759], [1.457, 3.224, 18.453], [4.331, 3.796, 15.73], [4.058, 10.215, 18.622], [8.419, 3.227, 16.499], [9.672, 5.082, 16.408], [6.542, 4.934, 21.866], [0.297, 1.476, 18.208], [9.138, 10.19, 20.778], [2.771, 8.438, 20.482], [5.884, 5.121, 15.783], [9.419, 3.238, 18.436], [9.325, 6.668, 18.61], [5.073, 2.269, 14.852], [5.78, 8.454, 14.842], [9.866, 2.56, 11.688], [9.552, 1.294, 16.625], [1.437, 6.969, 10.782], [9.291, 2.863, 14.694], [2.829, 4.626, 14.073], [8.704, 4.813, 13.652], [0.152, 1.676, 15.138], [7.583, 1.468, 14.118], [1.616, 8.448, 16.514], [3.462, 7.997, 11.185], [7.349, 6.378, 14.91], [3.704, 1.35, 10.666]]}, "run_times": ["melt and quench of 2 cells with the learned potential PET-MAD, 64 runs (158 atoms): 2,682 to 5,552 s each on 4 vCPUs (AMD EPYC, Intel Xeon).", "r²SCAN relaxation, 128 runs (158 atoms): 75 to 1,528 s each on 16 vCPUs (AMD EPYC, Intel Xeon).", "HSE06 single point, 4 runs (158 atoms): 374 to 922 s each on 16 vCPUs (AMD EPYC, Intel Xeon)."]}